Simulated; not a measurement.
{"formula": "Ta2RuPtSn2", "space_group": "I-42d", "property": "relaxed structure and formation energy", "method": {"name": "r²SCAN", "program": "dft", "known_error": "On alloys and other crystals with few anions or none in our tests, it missed measured formation enthalpies by 0.05 eV per atom and volumes by 1.5% on average. Its competing phases and elements may have used one too. Put on one zero, their energies agreed within 0.13 meV per atom in nine of ten, but about one magnetic run in fifty ended in another state."}, "notes": ["A learned potential took the relaxation's first steps, and DFT finished it. No distortion of lower symmetry was looked for, except any that an order of spins or orbitals brings, so the crystal may be unstable against one.", "The values with spin–orbit coupling rest on a further run, with no atom moved. All the others leave it out.", "The hull is built from a list of measured and predicted phases of these elements, in the same method. Most of those were relaxed by a learned potential and then loosely by DFT, which in a few left the potential's cell as it was.", "In our tests the cohesive energies of 22 transition metals missed by 0.4 eV per atom on average, and a compound carries its elements' errors in proportion.", "The formation energy is relative to bcc Ta, hcp Ru, fcc Pt and grey Sn.", "Our list of phases has no other structure of this formula, so none was compared.", "In an intermetallic compound, boride, carbide or silicide of a transition metal, the gap in r²SCAN can be too wide as well as too narrow."], "values": {"formation_energy_eV_per_atom": -0.471, "energy_above_hull_meV_per_atom": 0, "cohesive_energy_eV_per_atom": 6.21, "band_gap_eV": 1.05, "gap_is_direct": false, "least_direct_gap_eV": 1.11, "density_g_per_cm3": 12.48, "volume_Å3_per_atom": 19.85, "magnetic_order": "none", "formation_energy_with_spin_orbit_eV_per_atom": -0.473, "band_gap_with_spin_orbit_eV": 1.0, "least_direct_gap_with_spin_orbit_eV": 1.08, "dimensions_of_bonding": 3, "is_polar": false, "nearest_neighbours_Å": {"Ta–Ru": 2.66, "Ru–Sn": 2.67, "Pt–Sn": 2.7}, "neighbours": {"Ta": "2 Ru at 2.66 Å, 2 Pt at 2.71 Å and 6 Sn at 3.03 to 3.18 Å", "Ru": "4 Ta at 2.66 Å and 4 Sn at 2.67 Å", "Pt": "4 Sn at 2.70 Å and 4 Ta at 2.71 Å", "Sn": "2 Ru at 2.67 Å, 2 Pt at 2.70 Å and 6 Ta at 3.03 to 3.18 Å"}, "lowest_mixture_of_other_formulas": [{"formula": "Ta4Pt5Sn5", "space_group": "I-4", "share_of_atoms": 0.467, "formation_energy_eV_per_atom": -0.567, "structure_is_from": "OQMD"}, {"formula": "Ta2Ru3Sn2", "space_group": "R3m", "share_of_atoms": 0.3, "formation_energy_eV_per_atom": -0.39, "structure_is_from": "OQMD"}, {"formula": "Ta3Ru", "space_group": "P4/mmm", "share_of_atoms": 0.152, "formation_energy_eV_per_atom": -0.313, "structure_is_from": "Alexandria"}, {"formula": "Sn", "share_of_atoms": 0.081}], "energy_above_that_mixture_meV_per_atom": -42}, "structure": {"cell": {"a": 6.205, "c": 12.374}, "sites": [["Ta", "8d", 0.2424, 0.25, 0.125], ["Ru", "4a", 0, 0, 0], ["Pt", "4b", 0, 0, 0.5], ["Sn", "8d", 0.7547, 0.25, 0.125]], "relaxed_in": "r²SCAN", "before_relaxation": {"source": "a calculated one from the Open Quantum Materials Database", "space_group": "I-42d", "cell": {"a": 6.233, "c": 12.426}, "sites": [["Ta", "8d", 0.2422, 0.25, 0.125], ["Ru", "4a", 0, 0, 0], ["Pt", "4b", 0, 0, 0.5], ["Sn", "8d", 0.7543, 0.25, 0.125]]}}, "notes_on_the_results": {"notes": ["The relaxed crystal is itself among the listed phases, one from OQMD.", "No moments survive from a start with parallel spins.", "The band gap is indirect, from the zone-boundary point k = (0.5, 0.5, 0) to the zone-boundary point k = (0, 0, 1). The least direct gap lies at Γ. Here k is in the reciprocal axes of the conventional cell."]}, "run_times": {"relaxation_and_ground_state": ["The learned potential PET-MAD, first guess at the structure, which DFT may not use (12 atoms): 17 s on 4 vCPUs (Intel Xeon).", "r²SCAN single point, 3 runs (12 atoms): from 8 s (32 k-points) to 24 s (36 k-points, spin-polarised) on 4 vCPUs (AMD EPYC), summing to 50 s.", "r²SCAN relaxation (12 atoms, 36 k-points, 5 steps): 24 s on 4 vCPUs (AMD EPYC).", "r²SCAN single point with band energies, 2 runs (12 atoms, 36 k-points): 21 s (bands at 27 k-points) and 35 s (bands at 49 k-points) on 4 vCPUs (AMD EPYC).", "r²SCAN+SOC single point with band energies (12 atoms, 32 k-points, bands at 8 k-points): 15 s on 16 vCPUs (AMD EPYC).", "Together these used 14 vCPU-minutes."]}}